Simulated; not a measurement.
{"film": "amorphous In–Ga–Zn oxide (In:Ga:Zn = 5:1:3)", "defect": "one added H", "series": "Added H atoms in amorphous In–Ga–Zn oxide (In:Ga:Zn = 5:1:3), from site to site", "method": "Plane-wave PAW DFT in our DFT code, at the one k-point (¼, ¼, ¼) and at the film's own fixed lattice. r²SCAN found the structures, with the middle of a smooth cutoff at 330 eV in the searches and then at 540 eV. HSE06, DD-PBE0 and HISS are single points at those structures, at 510 eV. DD-PBE0 has 1/ε∞ = 0.255 of exact exchange, by the film's calculated ε∞, and HISS is a double range-separated hybrid. An even number of electrons was relaxed without spin, and then tested for a lower magnetic state in r²SCAN, but in the hybrids only at saddles with a narrow gap. \"HSE06, relaxed\" is no single point, but has each structure converged again in HSE06. At each charge DFT relaxed starting structures about the site, and for a full shell that stayed there a learned potential proposed more. The lowest form at the site was taken, which needn't be the lowest in the cell. Where hops were searched, it then settled, step by step, into any lower minimum that it reaches with its electrons kept, either over less than 0.2 eV or, if that minimum is no hop away, by a way no higher than its lowest hop. Values are for the settled form unless they say otherwise. H was searched throughout one sphere, of radius 3.5 Å about an O, so its forms lie at different places. At +1 it's a hydroxyl. At −1 it was searched as H⁻ on metal, and separately as a hydroxyl beside two electrons that metals trap within 4.2 Å of the H, and a level takes the lower of those in each method unless it says otherwise. That second search mostly began by drawing two metals together as the O between them made way. It had no learned potential, hops or settling, so how fast its form arises is unknown, and charge 0 wasn't started from it. A hop moves an O or H by over 1.5 Å to another site, or changes what an H is bonded to. It keeps any trapped electrons at every minimum and saddle on its way, and in r²SCAN has a barrier back of at least 0.15 eV. Its barrier is r²SCAN's highest saddle over the start, with no zero-point energy or correction for images. Where it has several, those within 0.1 eV of that one were tested too, and some lower ones, as where its prefactor is large. Its rate adds the waiting time over any of them that lengthens the wait by a quarter or more in some method. An untested one may still be the slowest. A rate is along that one way, and counts no time in any minimum but the start. A hop's end may fall further. A single hop may be undone, so these aren't the activation energies of diffusion. Climbing-image nudged elastic bands (NEBs) ran towards the likeliest neighbouring minima. A saddle was sought at each hump, and any that converged was relaxed down both sides, until saddles, or NEBs with no hump, joined the two ends, or a few rounds had run. The lowest hops found are given, with each sort of end in turn. Rates are from harmonic transition-state theory with quantum modes and no thermal expansion, times Skodje and Truhlar's tunnelling factor for a parabolic barrier. A prefactor is one saddle's rate divided by exp(−barrier/kT), so it includes the zero-point energy, which the barrier leaves out. Every method's rate has r²SCAN's prefactor, in which any other mode within 15 cm⁻¹ of zero counts as 15. The modes are the whole cell's, at the lower cutoff. Structures and charges are r²SCAN's. In, Ga and Zn count as bonded to O within 2.65, 2.35 and 2.5 Å, and to H within 2.45, 2.2 and 2.25. A bond to O is broken or made if it passes that by 0.15 Å on both sides. Coordinates are in Å from the O, the vacant site, the H or the middle of two H.", "film's_making": "The film is modelled by 6 cubic, periodic and stoichiometric cells of 168 atoms, with no surface and no hydrogen of their own. A learned potential cooled each from a melt, at 10 K/ps from 1,900 to 700 K, at no pressure. 2 more of this film's cells were dropped for beginning to crystallise. r²SCAN relaxed the cells to zero pressure, though a cube keeps a shear stress of about 1 GPa, and aged them: it put a vacancy (neutral, and +2) or a proton at each O, or a hydride beside each metal atom, relaxed, undid that and relaxed again, and kept any form that was over 0.04 eV lower with no O–O or metal–metal bond. A wider search can still find lower ones. A sputtered or ALD film isn't made so, and its structure may differ.", "known_errors": "At 34 sites r²SCAN's search was repeated with twice the effort and another seed. Of their 50 lowest barriers, 37 stayed within 0.05 eV. The rest moved by a median of 24%, and three several-fold, mostly as the defect began in another form. At the full cutoff and with opposite finite differences, 12 hops' r²SCAN prefactors moved by 0.08 of a decade (root mean square; 20%), but the harmonic approximation itself wasn't tested. Converged again in cells eight times as large, in r²SCAN at the lower cutoff, 61 barriers moved by 0.10 eV (root mean square; 12% of their mean), and most where the defect rearranges the film widely. Nine more had saddles whose filled level lay over r²SCAN's conduction edge or within 0.3 eV of it, and at least four of those ionised. Even with their electrons kept at the defect, the nine fell by 25% on average (17% in HSE06 at those structures), and two by over 75%. At the same structures, 31 r²SCAN barriers differed in VASP by 0.05 eV (root mean square; 6%). Against the RPA at the same structures, 36 barriers of defects with H were on average 12% lower in r²SCAN, and 7 to 8% in HSE06 and DD-PBE0, while HISS's scattered by 12%. For 24 of bare vacancies, the root mean square difference was 5% in HSE06 and DD-PBE0, 10% in r²SCAN and 14% in HISS. ", "lab_check": "We found no measurement of single hops in a film, or of H⁻'s, so only H⁺'s long-range diffusion was tested. For H⁺ in crystalline In₂O₃, HSE06's diffusivity at 450 °C was 6 times the measured one, within our bar of 30 times, but its activation energy was 44% (0.21 eV) too high, which misses our bar of 25%. In amorphous InGaZnO₄, HSE06's diffusivity (a geometric mean of eight cells) was off from four measured ones by a factor of 12 (from the logarithms' root mean square), within the bar of 30, being about 12 times too low at 100 °C and 19 times too high at 400. Its activation energy was 54% (0.44 eV) over the slope through those four, which misses the bar of 25%, and the other methods' were 46 to 68% over. The search was widened after the first comparison, in which HSE06 had a factor of 14 and 61%. The four are from one study, by way of a later paper's figure, of films rich in H whose ratio we took to be 1:1:1, and don't lie on one line: deuterium's slope up to 200 °C is 0.89 eV, and H's from 300 °C is 1.29. In crystalline ZnO, where we set no bar as measured slopes disagree, HSE06's diffusivity at 300 °C was about 85 times two measured ones, which traps may lower. Models of films' anneals and transistors' drift that were built on like calculations have missed their tests against measurements.", "cell": {"atoms": "In40 Ga8 Zn24 O96", "side_Å": 12.96, "film's_density_g/cm³": 6.31}, "site": "cell 3, site 164, an O that was chosen at random, apart from its cell's others", "charges": [{"charge": "+1", "start": {"hydrogen_is": "a hydroxyl", "hydrogen": [{"nearest_O_Å": 1.0, "next_O_Å": 1.63, "between_those_O_Å": 2.6, "nearest_O's_metals": "In at 2.21 Å (6 O), In at 2.25 Å (5 O), In at 2.37 Å (6 O)", "Bader_charge_e": 0.61}]}, "search": "30 relaxations at neighbouring places, 73 NEBs and 72 saddles", "hops": [{"hop": "the proton moves to another O", "saddles_on_the_way": 3, "at_the_highest": "H turns on its O", "H_moves_Å": [2.77], "film's_change": {"furthest_move": "Zn by 0.79 Å", "move_over_0.5_Å": "1 Zn", "bonds_broken": "1 Zn–O", "bonds_made": "1 Zn–O"}, "saddle": {"its_unstable_mode_moves_most": "H", "hydrogen": [{"nearest_O_Å": 0.965, "next_O_Å": 1.99, "between_those_O_Å": 2.75, "nearest_O's_metals": "In at 2.04 Å (5 O), In at 2.16 Å (5 O)", "Bader_charge_e": 0.56}], "atoms_within_3.5_Å_of_the_moving_H_xyz": "H 0.00 0.00 0.00; O 0.78 0.43 0.38; O -0.52 -1.89 -0.33; Zn 0.93 -1.14 -1.60; In -2.20 -0.63 0.25; O -1.75 0.37 -1.60; O -1.40 -0.08 2.05; In 1.49 1.89 -0.86; In 0.62 0.15 2.52; O 2.23 -1.94 -0.36; O 1.86 0.41 -2.44; In 0.68 -2.94 0.99", "imaginary_wavenumber_cm⁻¹": 308}, "end": {"hydrogen_is": "a hydroxyl", "hydrogen": [{"nearest_O_Å": 1.033, "next_O_Å": 1.55, "between_those_O_Å": 2.56, "nearest_O's_metals": "In at 2.05 Å (5 O), Zn at 2.21 Å (5 O), In at 2.22 Å (5 O)", "Bader_charge_e": 0.61}]}, "end_over_the_start_eV": {"r²SCAN": 0.19, "HSE06": 0.19, "DD-PBE0": 0.19, "HISS": 0.21, "HSE06, relaxed": 0.17}, "barrier_eV": {"r²SCAN": 0.47, "HSE06": 0.43, "DD-PBE0": 0.43, "HISS": 0.37, "HSE06, relaxed": 0.42}, "barrier's_range_across_methods": {"eV": 0.09, "percent_of_their_mean": 22}, "zero-point_change_eV": 0.0, "other_saddles_that_slow_it": [{"over_r²SCAN's_highest_eV": {"r²SCAN": -0.06, "HSE06": -0.06, "DD-PBE0": -0.06, "HISS": -0.06}, "imaginary_wavenumber_cm⁻¹": 250, "zero-point_change_eV": 0.01, "prefactor_THz": {"100 °C": 31.0, "250 °C": 39.0, "400 °C": 44.0}}, {"over_r²SCAN's_highest_eV": {"r²SCAN": -0.23, "HSE06": -0.23, "DD-PBE0": -0.22, "HISS": -0.18}, "imaginary_wavenumber_cm⁻¹": 59, "zero-point_change_eV": 0.0, "prefactor_THz": {"100 °C": 5.1, "250 °C": 5.3, "400 °C": 5.3}}], "rates": {"100 °C": {"prefactor_THz": 26.0, "log10_of_the_rate_per_second": {"r²SCAN": 7.0, "HSE06": 7.5, "DD-PBE0": 7.5, "HISS": 8.3, "HSE06, relaxed": 7.6}, "range_in_decades": 1.2, "H's_rate_over_D's": 1.2}, "250 °C": {"prefactor_THz": 31.0, "log10_of_the_rate_per_second": {"r²SCAN": 8.9, "HSE06": 9.2, "DD-PBE0": 9.2, "HISS": 9.8, "HSE06, relaxed": 9.3}, "range_in_decades": 0.9, "H's_rate_over_D's": 1.1}, "400 °C": {"prefactor_THz": 36.0, "log10_of_the_rate_per_second": {"r²SCAN": 9.9, "HSE06": 10.1, "DD-PBE0": 10.2, "HISS": 10.5, "HSE06, relaxed": 10.2}, "range_in_decades": 0.6, "H's_rate_over_D's": 1.1}}, "notes": ["Its rates, and H's over D's (in r²SCAN), count the other saddles given too, while the barrier and the prefactor beside them are those of r²SCAN's highest alone. A height over it is from single points at both saddles, as the search left them, with spin tested only at a narrow gap. Relaxed HSE06 takes HSE06's."]}, {"hop": "the proton moves to another O", "saddles_on_the_way": 4, "at_the_highest": "H turns on its O", "H_moves_Å": [3.85], "film's_change": {"furthest_move": "Zn by 0.92 Å", "move_over_0.5_Å": "2 Zn, 2 O and 2 In", "bonds_broken": "4 Zn–O", "bonds_made": "2 In–O and 2 Zn–O"}, "saddle": {"its_unstable_mode_moves_most": "H", "hydrogen": [{"nearest_O_Å": 0.968, "next_O_Å": 1.88, "between_those_O_Å": 2.72, "nearest_O's_metals": "In at 2.12 Å (6 O), Zn at 2.14 Å (5 O), Zn at 2.40 Å (5 O)", "Bader_charge_e": 0.54}], "atoms_within_3.5_Å_of_the_moving_H_xyz": "H 0.00 0.00 0.00; O -0.15 -0.86 -0.42; O 0.69 1.73 -0.30; In -1.53 1.44 -0.49; In 1.29 -1.69 0.89; Zn 1.35 0.37 -1.84; O -1.17 1.48 1.57; O 2.60 -0.50 -0.62; In 0.88 1.66 1.96; Zn -1.20 -1.27 -2.25; O 1.31 -0.40 2.55; O -2.67 -0.30 -1.34; O -0.36 -2.84 1.63; O 0.38 -0.61 -3.26; O -1.27 1.62 -2.63", "imaginary_wavenumber_cm⁻¹": 419}, "end": {"hydrogen_is": "a hydroxyl", "hydrogen": [{"nearest_O_Å": 0.972, "next_O_Å": 2.31, "between_those_O_Å": 3.22, "nearest_O's_metals": "In at 2.13 Å (5 O), Zn at 2.24 Å (5 O), In at 2.30 Å (6 O)", "Bader_charge_e": 0.57}]}, "end_over_the_start_eV": {"r²SCAN": -0.07, "HSE06": -0.03, "DD-PBE0": -0.03, "HISS": -0.02, "HSE06, relaxed": -0.03}, "barrier_eV": {"r²SCAN": 0.71, "HSE06": 0.74, "DD-PBE0": 0.74, "HISS": 0.76, "HSE06, relaxed": 0.74}, "barrier's_range_across_methods": {"eV": 0.05, "percent_of_their_mean": 7}, "zero-point_change_eV": -0.04, "other_saddles_that_slow_it": [{"over_r²SCAN's_highest_eV": {"r²SCAN": -0.05, "HSE06": -0.07, "DD-PBE0": -0.06, "HISS": -0.08}, "imaginary_wavenumber_cm⁻¹": 519, "zero-point_change_eV": -0.11, "prefactor_THz": {"100 °C": 1500.0, "250 °C": 710.0, "400 °C": 480.0}}], "rates": {"100 °C": {"prefactor_THz": 360.0, "log10_of_the_rate_per_second": {"r²SCAN": 4.9, "HSE06": 4.5, "DD-PBE0": 4.6, "HISS": 4.3, "HSE06, relaxed": 4.5}, "range_in_decades": 0.7, "H's_rate_over_D's": 1.3}, "250 °C": {"prefactor_THz": 380.0, "log10_of_the_rate_per_second": {"r²SCAN": 7.6, "HSE06": 7.4, "DD-PBE0": 7.4, "HISS": 7.2, "HSE06, relaxed": 7.4}, "range_in_decades": 0.4, "H's_rate_over_D's": 1.3}, "400 °C": {"prefactor_THz": 410.0, "log10_of_the_rate_per_second": {"r²SCAN": 9.1, "HSE06": 9.0, "DD-PBE0": 9.0, "HISS": 8.8, "HSE06, relaxed": 9.0}, "range_in_decades": 0.3, "H's_rate_over_D's": 1.4}}, "notes": ["Its rates, and H's over D's (in r²SCAN), count the other saddle given too, while the barrier and the prefactor beside them are those of r²SCAN's highest alone. A height over it is from single points at both saddles, as the search left them, with spin tested only at a narrow gap. Relaxed HSE06 takes HSE06's."]}, {"hop": "the proton moves to another O", "saddles_on_the_way": 2, "at_the_highest": "a rearrangement on the way", "H_moves_Å": [3.33], "film's_change": {"furthest_move": "Zn by 0.89 Å", "move_over_0.5_Å": "2 Zn and 2 In", "bonds_broken": "3 In–O and 2 Zn–O", "bonds_made": "3 In–O and 2 Zn–O"}, "saddle": {"its_unstable_mode_moves_most": "In", "hydrogen": [{"nearest_O_Å": 1.014, "next_O_Å": 1.56, "between_those_O_Å": 2.53, "nearest_O's_metals": "Ga at 1.93 Å (5 O), In at 2.32 Å (6 O), In at 2.33 Å (6 O), In at 2.57 Å (6 O)", "Bader_charge_e": 0.59}], "atoms_within_3.5_Å_of_the_moving_H_xyz": "H 0.00 0.00 0.00; O 0.95 -0.29 0.22; O -1.56 0.00 0.07; In -0.81 -1.73 -0.99; In -0.03 0.69 2.09; Ga 1.93 0.17 -1.38; O 0.39 -0.51 -2.36; O -0.48 -1.38 2.34; O 1.11 2.25 1.36; In 1.47 -2.07 1.61; O 1.28 1.94 -1.92; Zn -0.55 1.33 -2.79; O 0.29 -3.18 0.15; Zn -3.04 0.87 -0.97; Zn 0.84 3.19 -0.52", "imaginary_wavenumber_cm⁻¹": 45}, "end": {"hydrogen_is": "a hydroxyl", "hydrogen": [{"nearest_O_Å": 0.987, "next_O_Å": 1.68, "between_those_O_Å": 2.67, "nearest_O's_metals": "Ga at 1.94 Å (5 O), In at 2.22 Å (6 O), In at 2.34 Å (6 O)", "Bader_charge_e": 0.59}]}, "end_over_the_start_eV": {"r²SCAN": 0.67, "HSE06": 0.66, "DD-PBE0": 0.66, "HISS": 0.66, "HSE06, relaxed": 0.66}, "barrier_eV": {"r²SCAN": 1.07, "HSE06": 1.09, "DD-PBE0": 1.1, "HISS": 1.15, "HSE06, relaxed": 1.09}, "barrier's_range_across_methods": {"eV": 0.08, "percent_of_their_mean": 7}, "zero-point_change_eV": -0.03, "rates": {"100 °C": {"prefactor_THz": 60.0, "log10_of_the_rate_per_second": {"r²SCAN": -0.7, "HSE06": -1.0, "DD-PBE0": -1.0, "HISS": -1.7, "HSE06, relaxed": -0.9}, "range_in_decades": 1.0, "H's_rate_over_D's": 1.0}, "250 °C": {"prefactor_THz": 58.0, "log10_of_the_rate_per_second": {"r²SCAN": 3.5, "HSE06": 3.3, "DD-PBE0": 3.2, "HISS": 2.7, "HSE06, relaxed": 3.3}, "range_in_decades": 0.7, "H's_rate_over_D's": 1.0}, "400 °C": {"prefactor_THz": 56.0, "log10_of_the_rate_per_second": {"r²SCAN": 5.7, "HSE06": 5.6, "DD-PBE0": 5.5, "HISS": 5.2, "HSE06, relaxed": 5.6}, "range_in_decades": 0.6, "H's_rate_over_D's": 1.0}}}], "notes": ["It also shifts to and from a neighbouring place, over less than 0.2 eV and with too low a barrier back to count as a hop."]}, {"charge": "−1", "start": {"hydrogen_is": "H on metal", "hydrogen": [{"nearest_O_Å": 2.494, "its_metals": "In at 1.76 Å (5 O), Ga at 2.04 Å (4 O)", "Bader_charge_e": -0.41}]}, "search": "22 relaxations at neighbouring places, 12 NEBs and 21 saddles", "ionising": "It can give electrons to the conduction band, as it becomes a hydroxyl. In r²SCAN the lowest such way found has its top 0.80 eV over the start. That is only an upper bound, and has no rate, since the band lies well over its true edge at this k-point. That way is lower than any hop that was found at this charge, so in r²SCAN it would probably ionise first.", "hops": [{"hop": "H moves among the metals", "saddles_on_the_way": 2, "H_moves_Å": [5.09], "film's_change": {"furthest_move": "O by 0.90 Å", "move_over_0.5_Å": "4 O", "bonds_broken": "2 In–O and 1 Zn–O", "bonds_made": "2 In–O"}, "saddle": {"its_unstable_mode_moves_most": "H", "hydrogen": [{"nearest_O_Å": 2.434, "its_metals": "In at 1.79 Å (5 O)", "Bader_charge_e": -0.39}], "atoms_within_3.5_Å_of_the_moving_H_xyz": "H 0.00 0.00 0.00; In -1.14 0.42 -1.31; O 2.12 -0.75 -0.92; O -1.08 0.07 2.21; O -1.83 -1.66 -0.55; In 0.51 -2.20 -1.28; Zn -2.29 -0.98 1.19; O 0.07 2.09 -1.83; O 1.97 0.34 1.96; O 0.00 -0.78 -2.76; Ga 0.51 -0.46 2.79; Zn -1.53 1.86 1.71; O -2.17 2.06 -0.18; Ga 2.87 -0.66 0.74", "imaginary_wavenumber_cm⁻¹": 134}, "end": {"hydrogen_is": "H on metal", "hydrogen": [{"nearest_O_Å": 2.534, "its_metals": "Zn at 1.61 Å (3 O), In at 2.31 Å (6 O)", "Bader_charge_e": -0.42}]}, "end_over_the_start_eV": {"r²SCAN": 0.34, "HSE06": 0.4, "DD-PBE0": 0.4, "HISS": 0.43, "HSE06, relaxed": 0.41}, "barrier_eV": {"r²SCAN": 1.05, "HSE06": 1.08, "DD-PBE0": 1.08, "HISS": 1.16, "HSE06, relaxed": 1.08}, "barrier's_range_across_methods": {"eV": 0.11, "percent_of_their_mean": 10}, "zero-point_change_eV": -0.02, "other_saddles_that_slow_it": [{"over_r²SCAN's_highest_eV": {"r²SCAN": -0.03, "HSE06": -0.03, "DD-PBE0": -0.03, "HISS": -0.04}, "imaginary_wavenumber_cm⁻¹": 85, "zero-point_change_eV": -0.02, "prefactor_THz": {"100 °C": 5.8, "250 °C": 5.1, "400 °C": 4.8}}], "rates": {"100 °C": {"prefactor_THz": 25.0, "log10_of_the_rate_per_second": {"r²SCAN": -1.2, "HSE06": -1.6, "DD-PBE0": -1.7, "HISS": -2.7, "HSE06, relaxed": -1.7}, "range_in_decades": 1.4, "H's_rate_over_D's": 1.2}, "250 °C": {"prefactor_THz": 23.0, "log10_of_the_rate_per_second": {"r²SCAN": 2.7, "HSE06": 2.5, "DD-PBE0": 2.4, "HISS": 1.7, "HSE06, relaxed": 2.4}, "range_in_decades": 1.0, "H's_rate_over_D's": 1.1}, "400 °C": {"prefactor_THz": 22.0, "log10_of_the_rate_per_second": {"r²SCAN": 4.9, "HSE06": 4.7, "DD-PBE0": 4.7, "HISS": 4.1, "HSE06, relaxed": 4.7}, "range_in_decades": 0.8, "H's_rate_over_D's": 1.1}}, "notes": ["Its rates, and H's over D's (in r²SCAN), count the other saddle given too, while the barrier and the prefactor beside them are those of r²SCAN's highest alone. A height over it is from single points at both saddles, as the search left them, with spin tested only at a narrow gap. Relaxed HSE06 takes HSE06's."]}, {"hop": "H moves among the metals", "saddles_on_the_way": 1, "H_moves_Å": [3.32], "film's_change": {"furthest_move": "O by 0.96 Å", "move_over_0.5_Å": "2 O", "bonds_broken": "2 In–O", "bonds_made": "1 In–O"}, "saddle": {"its_unstable_mode_moves_most": "H", "hydrogen": [{"nearest_O_Å": 2.237, "its_metals": "In at 1.93 Å (5 O), In at 2.36 Å (6 O)", "Bader_charge_e": -0.41}], "atoms_within_3.5_Å_of_the_moving_H_xyz": "H 0.00 0.00 0.00; In 0.12 -1.65 1.01; O -0.05 -1.87 -1.22; O 0.91 0.06 2.11; In 0.50 -0.01 -2.31; Ga 0.49 1.76 1.60; O -1.58 0.64 -1.77; O -0.70 2.33 0.33; Zn -2.20 1.16 0.00; O 2.05 1.65 -1.96; O 3.30 -0.16 0.18; Ga 2.88 1.62 -0.32; In -2.03 -1.58 -2.12; O 2.05 2.58 0.99", "imaginary_wavenumber_cm⁻¹": 539}, "end": {"hydrogen_is": "H on metal", "hydrogen": [{"nearest_O_Å": 2.38, "its_metals": "In at 1.88 Å (5 O), Zn at 1.92 Å (4 O), In at 2.10 Å (5 O)", "Bader_charge_e": -0.47}]}, "end_over_the_start_eV": {"r²SCAN": 0.02, "HSE06": 0.05, "DD-PBE0": 0.06, "HISS": 0.13, "HSE06, relaxed": 0.05}, "barrier_eV": {"r²SCAN": 1.34, "HSE06": 1.4, "DD-PBE0": 1.41, "HISS": 1.6, "HSE06, relaxed": 1.4}, "barrier's_range_across_methods": {"eV": 0.26, "percent_of_their_mean": 18}, "zero-point_change_eV": -0.06, "rates": {"100 °C": {"prefactor_THz": 280.0, "log10_of_the_rate_per_second": {"HSE06": -4.5, "DD-PBE0": -4.6, "HISS": -7.2, "HSE06, relaxed": -4.5}, "range_in_decades": 2.7, "H's_rate_over_D's": 1.9}, "250 °C": {"prefactor_THz": 200.0, "log10_of_the_rate_per_second": {"HSE06": 0.8, "DD-PBE0": 0.7, "HISS": -1.1, "HSE06, relaxed": 0.8}, "range_in_decades": 1.9, "H's_rate_over_D's": 1.7}, "400 °C": {"prefactor_THz": 170.0, "log10_of_the_rate_per_second": {"HSE06": 3.7, "DD-PBE0": 3.6, "HISS": 2.2, "HSE06, relaxed": 3.7}, "range_in_decades": 1.5, "H's_rate_over_D's": 1.5}}, "notes": ["At the saddle, in r²SCAN, the highest filled level lies over the conduction edge or within 0.3 eV of it, so in a larger cell the band may take its electrons."]}]}], "note_on_the_runs": "A run of rough relaxations has up to four, with the time of all and the steps of the longest.", "run_times": ["rough r²SCAN relaxations of a search, in our DFT code, 15 runs (169 atoms): 144 to 651 s each on 8 vCPUs (AMD EPYC, Intel Xeon).", "rough r²SCAN bands, with their saddles and descents, in our DFT code, 85 runs (169 atoms): 121 to 2,351 s each on 8 vCPUs (AMD EPYC, Intel Xeon).", "r²SCAN saddle search and single point, in our DFT code, 6 runs (169 atoms): 190 to 212 s each on 8 vCPUs (AMD EPYC).", "single points in HSE06, DD-PBE0, HISS, with the search for lower states, in our DFT code, 10 runs (169 atoms): 37 to 39 s each on one H200.", "HSE06 saddle search and single point, in our DFT code, 5 runs (169 atoms): 28 to 31 s each on one H200.", "r²SCAN relaxation and single point, in our DFT code, 5 runs (169 atoms): 165 to 213 s each on 8 vCPUs (AMD EPYC).", "HSE06 relaxation and single point, in our DFT code, 5 runs (169 atoms): 21 to 22 s each on one H200.", "the whole cell's rough r²SCAN force constants, by finite differences, in our DFT code, 7 runs (169 atoms): 158 to 213 s each on one H200.", "the whole cell's rough r²SCAN force constants, by finite differences, in our DFT code, 4 runs (169 atoms): 188 to 207 s each on one H100.", "single points in r²SCAN, HSE06, DD-PBE0, HISS, with the search for lower states, in our DFT code, 7 runs (169 atoms): 45 to 65 s each on one H100."]}